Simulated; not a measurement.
{"material": "amorphous In₅₅Zn₄₅ oxide", "family": "amorphous oxide semiconductors", "design": {"base": "Zn", "second": "In", "second_percent": 55, "third": null, "third_percent": 0, "fourth": null, "fourth_percent": 0}, "nominal_atomic_percent": {"In": 24.18, "O": 56.04, "Zn": 19.78}, "method": "The learned potential PET-MAD-S 1.6 cooled 6 melts of about 99 atoms (starting temperature 2900 to 3400 K) at 65 to 220 K/ps, with its pressure corrected to DFT's, to 45% of their starting temperature, and then to 300 K in a few ps. r²SCAN+rVV10 then relaxed each glass's atoms and volume at 0 K. Springs kept the hot anions from pairing. So fast a quench leaves more disorder than a real glass has, and the composition may really crystallise or unmix. VASP then calculated the cells in r²SCAN+rVV10 at one k-point, without spin. A cell counts as relaxed if no force is over 0.15 eV/Å. A learned potential proposes how the ions follow a strain or a field, and directions in which it slides are pinned. That can leave one cell's modulus a fifth too high. The moduli are Voigt's averages, an upper bound. Neighbours are counted within 1.32 times the cation's usual distance to its three nearest anions, and their means are over the cations. The mean bond length averages each kind of bond's median. The formation energy is from the elements' crystals and molecules, whose runs had their own cutoff and k-meshes, with no correction. The electrons' responses are plain r²SCAN's. ε∞ is from our DFT code, by perturbation theory on a 3×3×3 mesh, with the cells as VASP had relaxed them. The ions' part of κ is VASP's, with Born charges from a finite field at one k-point. The spectrum is VASP's, of independent electrons on a 3×3×3 mesh, with the empty bands raised by HSE06's shift. Tauc's line is fitted where α is 30,000 to 200,000 per cm, and no gap is given where it ends well below the cells' lowest transitions. The index is at 633 nm, from our DFT code's ε∞, with that spectrum's dispersion.", "check_against_measurements": {"summary": "Against measurements on dense films and bulk glasses of oxides and oxynitrides, this method's mean error, and its root-mean-square error in a change, were: density 1% low and 5% (45 cases); Young's modulus 18% low and 21% (29 cases); index 1% high and 3% (34 cases); dielectric constant κ 3% low and 37% (76 cases); Tauc gap 13% low and 23% (31 cases, and 1 with no value). Over amorphous materials of all sorts, they were 1% high and 2% for 50 bond lengths, and 1% high and 13% for 53 coordination numbers. No formation energy or thermal conductivity was compared. Those cases had ε∞ from VASP's finite field at one k-point, so the index and κ with our DFT code's ε∞ haven't been compared with measurements.", "properties": {"density": {"bar": "met", "least_change_taken_as_resolved": "12%"}, "Young's modulus": {"bar": "missed, with an error in a change of 21% (23% among films), against a bar of 11% and 64% for predicting no change", "least_change_taken_as_resolved": "26%"}, "refractive index": {"bar": "missed, with an error in a change of 4.1% among films, against a bar of 3.5% and 19% for predicting no change", "least_change_taken_as_resolved": "7%"}, "dielectric constant κ": {"bar": "missed, with an error in a change of 37% (45% among films), against a bar of 15% and 90% for predicting no change", "least_change_taken_as_resolved": "57%"}, "mean bond length": {"bar": "missed, with an error in a change of 2.7% among films, against a bar of 2% and 22% for predicting no change", "least_change_taken_as_resolved": "4%"}, "mean coordination number": {"bar": "missed, with an error in a change of 13% (15% among films), against a bar of 10% and 69% for predicting no change", "least_change_taken_as_resolved": "17%"}}}, "density_g_per_cm3": {"mean": 6.389, "standard_error": 0.029, "cells": 6}, "youngs_modulus_gpa": {"mean": 98.079, "standard_error": 2.258, "cells": 6}, "refractive_index": {"mean": 2.226, "standard_error": 0.008, "cells": 4}, "static_dielectric_constant": {"mean": 15.153, "standard_error": 0.628, "cells": 4}, "mean_coordination": {"mean": 4.962, "standard_error": 0.036, "cells": 6}, "mean_bond_length_angstrom": {"mean": 2.095, "standard_error": 0.003, "cells": 6}, "formation_energy_ev_per_atom": {"mean": -1.666, "standard_error": 0.003, "cells": 6}, "reuss_lower_bound_on_youngs_modulus_gpa": 92.127, "neighbours": {"In": {"O": {"number": 5.5, "median_distance_angstrom": 2.159}}, "O": {"In": {"number": 2.371, "median_distance_angstrom": 2.159}, "Zn": {"number": 1.521, "median_distance_angstrom": 1.994}}, "Zn": {"O": {"number": 4.305, "median_distance_angstrom": 1.994}}}, "notes_on_the_results": {"remarks": ["2 of the 6 melts showed Bragg peaks at first, and ended amorphous only when cooled again, faster.", "HSE06's highest filled and lowest empty levels at Γ, which may be a defect's, lie 1.86, 2.07, 1.92, 1.94 eV apart in the cells. It puts the six levels on each side of the gap 1.16 eV further apart, on average, than r²SCAN does.", "No Tauc gap is given, since the fitted line ends below the cells' lowest transitions.", "The cells' own indices are 2.225, 2.213, 2.249, 2.216, and those cells' mean density is 6.396 g/cm³.", "These cells' mean spectrum absorbs at the index's wavelength (α is about 2,000 cm⁻¹), so that figure is the real part."]}, "run_times": ["melt and quench on the learned potential PET-MAD-S 1.6, 6 runs (98 to 100 atoms): 5,509 to 9,706 s each on 4 vCPUs (AMD EPYC, Intel Xeon).", "r²SCAN response to a field in our DFT code, 4 runs (98 to 100 atoms): 29 to 33 s each on one H100."]}